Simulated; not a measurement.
{"formula": "BiOI", "space_group": "P4/nmm", "property": "the gap in a hybrid that is tuned to an exact condition in this crystal", "method": {"name": "an optimally tuned hybrid, starting from the crystal as relaxed in r²SCAN+rVV10", "program": "Our DFT code; Quantum ESPRESSO 7.5 and the patched development version 8.0dev_s227 for the tuning; Wannier90 4.0.3", "run_in": "an optimally tuned hybrid with spin–orbit coupling", "in_general": "It is a PBE-based variant of Wing et al.'s hybrid (arXiv:2012.03278). Exact exchange has a share 1/ε∞ at long range. At short range it is tuned until removing an electron from a valence Wannier function costs its level's depth. Elements beyond Ni bring spin–orbit coupling. On 16 simple solids' measured cells, ours missed measured gaps by 0.13 eV on average, 0.4 at worst, allowing for omitted zero-point motion. Quantum ESPRESSO gives the energies, Wannier90 the function, pydefect the images' term and our DFT code the bands. Our own scripts find the share and the function's level and spread, and take spin–orbit coupling and off-mesh edges from a simpler hybrid.", "caveats": ["With r²SCAN's permittivity in place of a hybrid's, this version's gaps lay 0.1 eV under the published method's on average in 16 solids, and 0.3 eV under at most."]}, "notes": ["The crystal as relaxed in r²SCAN+rVV10 was calculated, with no atom moved, in a hybrid based on PBE whose share of exact exchange changes smoothly with the distance between electrons, from one value to another, and is half-way at 1.3 Å. That distance, set by a range parameter of 0.2 per bohr, is held fixed. Quantum ESPRESSO and Wannier90 tuned the share, and our DFT code gave the bands.", "None of the solids behind this hybrid's stated error has an element beyond Ba, so its error here may be larger."], "values": {"band_gap_by_the_optimally_tuned_hybrid_in_eV": 2.32, "excess_of_the_least_direct_gap_over_the_band_gap_by_the_optimally_tuned_hybrid_in_eV": 0.08, "tuned_share_of_exact_exchange_at_short_range_in_%": 34.4, "spread_of_the_Wannier_function_that_it's_tuned_on_in_Å²": 3.28}, "structure": {"origin_choice": 2, "cell": {"a": 3.99, "c": 9.239}, "sites": [["Bi", "2c", 0.25, 0.25, 0.1319], ["O", "2a", 0.75, 0.25, 0], ["I", "2c", 0.25, 0.25, 0.6689]], "relaxed_in": "r²SCAN+rVV10", "starting_structure": "a measured one from the Crystallography Open Database"}, "notes_on_the_results": {"notes": ["At long range the share is 14.3%, the inverse of the electronic permittivity, which by perturbation theory in r²SCAN is 6.98, the mean of the principal values 5.47, 7.74 and 7.74.", "The share at short range was tuned on a Wannier function of the topmost isolated valence bands (6 per formula unit). Of the functions nearest to I, which make up 91% of the levels near the valence top, it had the highest mean level in a first trial. Its centre is at I, and its spread is 3.28 Å².", "In exact theory, taking an electron out of the highest filled level costs just that level's depth. A solid's bands are too spread out to show whether a hybrid obeys this, so it is asked of the function. In a cell of 30 atoms, with 0.32 eV added for the hole's periodic images, taking the electron out cost 0.14 eV more than the depth at a share of 26%, and 0.01 eV less than the depth at a share of 35%. A straight line through those gives the tuned share, 34.4%. An error of a tenth in the images' term would move that by 1.9 points.", "Band gap in the tuned hybrid, with spin–orbit coupling: 2.32 eV, indirect, from a point near k = (0.42, 0, 0.5) to a point near k = (0, 0, 0.33). The least direct gap is 2.40 eV, at Z. Without the coupling the band gap is 2.77 eV. Here k is in the reciprocal axes of the conventional cell."]}, "run_times": {"this_calculation": ["Our DFT code, r²SCAN DFPT permittivity and Born charges with their ground state (6 atoms, 100 k-points, further k-points of its own for the field's response): 31 s on 4 vCPUs (AMD EPYC).", "pydefect, image-charge correction: 2 s on 4 vCPUs (Intel Xeon).", "Our DFT code, PBE-based global hybrid single point with band energies (6 atoms, 64 k-points, bands at 2 k-points): 24 s on 16 vCPUs (AMD EPYC).", "Our DFT code, range-separated hybrid single point (6 atoms, 64 k-points): 19 s on 16 vCPUs (AMD EPYC).", "Our DFT code, r²SCAN+SOC single point with band energies (6 atoms, 75 k-points, with a search for the band edges over many further k-points): 4 s on 16 vCPUs (AMD EPYC).", "Our DFT code, PBE-based global hybrid+SOC single point with band energies (6 atoms, 64 k-points, bands at 2 k-points): 96 s on 16 vCPUs (AMD EPYC)."]}}